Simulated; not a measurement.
{"series": "Core levels after adsorption of the hydrides of C, N, O and F on bare CoSi₂(111), ending in a Si–Co–Si trilayer", "what_changes": "the element", "about": "These values are gathered from the members' own records, and the series may have further members that aren't given here. A pair of members is compared in the methods that have both. The methods disagree on it if two put it in opposite orders, each by more than any stated margin, and it's otherwise too close to tell if one is within that margin. Signs are counted likewise. A percentage is null where the mean size is within the margin. Agreement between methods doesn't show that they're right.", "quantities": [{"quantity": "shift of the named atom's line from the free molecule's, in eV", "methods_and_checks": ["Plane-wave PAW DFT in VASP 6.6.1, as the difference of total energies with and without a core hole, corrected on a surface for the hole's periodic images. Each functional takes the same structure, which r²SCAN+rVV10 in our DFT code relaxed, mostly from a learned potential's proposal. Each element's binding energies are tied to one measured line, so the functionals' agreement on their size shows little, and it's their changes between members that test them. The runs have a frozen core, and on our test molecules r²SCAN's 2p shifts of Al, Si, P and S were on average 6 to 7% larger than all-electron PySCF's, by up to 0.6 eV, and some metals' were off by as large a share or more. A small shift whose initial- and final-state parts nearly cancel can be off by a larger one. A member with unlike atoms of an element gives the sort that its note names. Unless the quantity names an element, that atom can be of another element from one member to the next, as the one that binds comes first. Outside metals each face has its own zero, its vacuum level, so a change of binding energy between faces includes that of their potentials, and spectra wouldn't show it as it stands. Members can differ in their site and coverage, and their own records have the known errors."], "members": [{"member": "NH3", "note": "1s of N in NH3, bonded to 3 H, and to Si of the surface; counted from free NH3's N bonded to 3 H; its sort is unchecked against measurements", "r²SCAN": 1.05, "RPBE": 0.75, "PBEsol": 0.85}, {"member": "H2O", "note": "1s of O in H2O, bonded to 2 H, and to Si of the surface; counted from free H2O's O bonded to 2 H; its sort is unchecked against measurements", "r²SCAN": -0.5, "RPBE": -0.82, "PBEsol": -0.69}], "agreement": {"margin": 0.1, "all methods": {"on_each_member's_sign": {"agree": 2, "disagree": 0}, "on_each_pair's_order": {"agree": 1, "disagree": 0}}, "RPBE against r²SCAN": {"on_each_member's_sign": {"agree": 2, "disagree": 0}, "on_each_pair's_order": {"agree": 1, "disagree": 0}, "mean_difference": -0.31, "mean_absolute_difference_as_percent_of_the_mean_size": 40.0, "mean_absolute_difference_in_changes_between_members_as_percent_of_their_mean_size": 1.3}, "PBEsol against r²SCAN": {"on_each_member's_sign": {"agree": 2, "disagree": 0}, "on_each_pair's_order": {"agree": 1, "disagree": 0}, "mean_difference": -0.195, "mean_absolute_difference_as_percent_of_the_mean_size": 25.2, "mean_absolute_difference_in_changes_between_members_as_percent_of_their_mean_size": 0.6}}}, {"quantity": "shift from the substrate's own line, of a surface atom that the species has changed, in eV", "methods_and_checks": ["Plane-wave PAW DFT in VASP 6.6.1, as the difference of total energies with and without a core hole, corrected on a surface for the hole's periodic images. Each functional takes the same structure, which r²SCAN+rVV10 in our DFT code relaxed, mostly from a learned potential's proposal. Each element's binding energies are tied to one measured line, so the functionals' agreement on their size shows little, and it's their changes between members that test them. The runs have a frozen core, and on our test molecules r²SCAN's 2p shifts of Al, Si, P and S were on average 6 to 7% larger than all-electron PySCF's, by up to 0.6 eV, and some metals' were off by as large a share or more. A small shift whose initial- and final-state parts nearly cancel can be off by a larger one. A member with unlike atoms of an element gives the sort that its note names. Unless the quantity names an element, that atom can be of another element from one member to the next, as the one that binds comes first. Outside metals each face has its own zero, its vacuum level, so a change of binding energy between faces includes that of their potentials, and spectra wouldn't show it as it stands. Members can differ in their site and coverage, and their own records have the known errors."], "members": [{"member": "NH3", "note": "2p3/2 of surface Si bonded to 3 Co and 3 Si, and to N of the species; its sort is unchecked against measurements", "r²SCAN": 0.19, "RPBE": 0.15, "PBEsol": 0.16}, {"member": "H2O", "note": "2p3/2 of surface Si bonded to 3 Co and 3 Si, and to O of the species; its sort is unchecked against measurements", "r²SCAN": 0.17, "RPBE": 0.13, "PBEsol": 0.15}], "agreement": {"margin": 0.1, "all methods": {"on_each_member's_sign": {"agree": 2, "disagree": 0}, "on_each_pair's_order": {"agree": 0, "disagree": 0, "too_close_to_tell": 1}}, "RPBE against r²SCAN": {"on_each_member's_sign": {"agree": 2, "disagree": 0}, "on_each_pair's_order": {"agree": 0, "disagree": 0, "too_close_to_tell": 1}, "mean_difference": -0.04, "mean_absolute_difference_as_percent_of_the_mean_size": 22.2, "mean_absolute_difference_in_changes_between_members_as_percent_of_their_mean_size": null}, "PBEsol against r²SCAN": {"on_each_member's_sign": {"agree": 2, "disagree": 0}, "on_each_pair's_order": {"agree": 0, "disagree": 0, "too_close_to_tell": 1}, "mean_difference": -0.025, "mean_absolute_difference_as_percent_of_the_mean_size": 13.9, "mean_absolute_difference_in_changes_between_members_as_percent_of_their_mean_size": null}}}]}